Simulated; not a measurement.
{"defect": "Ga in place of Al", "place": "0.0 Å into the amorphous InGaZn₄O₇ from interface 2, amorphous InGaZn₄O₇ over amorphous Al₂O₃", "stack": "amorphous Al₂O₃ on amorphous InGaZn₄O₇", "series": ["Ga on the Al site of amorphous Al₂O₃ in a stack of amorphous Al₂O₃ on amorphous InGaZn₄O₇, by its depth at interface 2, amorphous InGaZn₄O₇ over amorphous Al₂O₃"], "model": "The clean cell has 273 atoms and is 11.0 × 11.0 Å in the plane. It repeats 14 Å of amorphous InGaZn₄O₇ and 11 Å of amorphous Al₂O₃, with no vacuum. The periodic stack has 14 Å of amorphous InGaZn₄O₇ and 11 Å of amorphous Al₂O₃, with two abrupt interfaces and no hydrogen. Both glasses were melted and quenched together, with walls to keep their cations from mixing, on the learned potential NEP89, and then annealed on the learned potential PET-MAD, while a restraint kept the layers from polarising along the normal. This one was chosen from 10 that r²SCAN relaxed, by their energies, gaps, built-in fields and odd coordinations. r²SCAN aged it by keeping whichever of 490 local disturbances lowered it, and relaxed its atoms and its period at a fixed area. The disorder of so small a cell leaves a built-in field of about 0.6 V/nm in the amorphous Al₂O₃, in r²SCAN. It is one model of many possible local structures.", "method": "Plane-wave PAW DFT in our DFT code, with waves that fade out about a cutoff of 510 eV and end at 561, the one k-point (¼, ¼, ¼) and 0.01 eV of Gaussian smearing. The meta-GGA r²SCAN and the screened hybrid HSE06 each relaxed all the atoms, at a fixed lattice. The learned potential PET-MAD, which knows no charge, relaxed 48 starts near this site and proposed 14 forms. Rough neutral single points, and then the relaxed states' orbitals, suggested which charges could be stable with the Fermi level between about -0.2 and 4.1 eV on HSE06's scale below. No charge past ±4 was tried, nor past ±2 in a cell that differs from the clean one only by an O atom or an added H. r²SCAN relaxed the likeliest forms, and some that were built by rule, with the charge 0 or −1. In each charge that it held, it also relaxed any new form among the lowest two that another learned potential found from those forms and 32 or more distortions. That search had two rounds, whose starts and forms are counted together, repeats included. The second had more and other distortions, and handed up to twice as many forms to r²SCAN. HSE06 relaxed the lowest of them and further starts, with the charge 0 or −1. Each charge's lowest state was then solved again, in every functional, with a free spin and a search for lower electronic states. A charge counts only if it stays at the defect. Its periodic images are removed by this study's own solution of Komsa and Pasquarello's model, with a Gaussian charge and a fitted dipole between layers of calculated permittivity, lined up at the far atoms. As a check, HSE06 relaxed each state again in a cell of twice the area, without that search. A layer's band edges are calculated apart, in the same functional on a k-mesh, and lined up by the potential at its inner atoms. They are the bulk material's, and lack a thin layer's confinement, though a monolayer's are those of the lone sheet. A crystal's have r²SCAN's shift from spin–orbit coupling, which nothing else has, and a glass's lie in the tails of its bands. No energy has vibrations or temperature.", "known_errors": "Against 10 measured levels of dangling bonds at Si and SiC under SiO₂, HSE06 was 0.58 eV off on average (28% of the gap). That failed our check, as it did no better between like cases than predicting no change. On Si its +1/0 levels were on average 0.31 eV too low (28%), and its 0/−1 levels 0.13 eV too high (12%). On SiC those of a C adatom over a second-layer C, which may not be the measured centre, were 2.01 eV too high (62%). Against 46 measured levels of main-group defects in bulk crystals, placed in the middle of such stacks' channels, HSE06 gave a value for 43, and was 0.13 eV off on average (7% of the gap). That missed our marks, but beat predicting no change between like cases. Against 24 measured levels of transition metals placed likewise, HSE06 was 0.18 eV off on average (13% of the gap). That passed our check. Against 9 measured levels in insulators, which are less surely assigned, HSE06 gave a value for 7, and was 0.54 eV off on average (8% of the insulator's calculated gap), mostly too low. That missed our marks, but beat predicting no change between like cases. Against 36 measured valence offsets at insulators, HSE06 was 0.73 eV off on average (36% of their size), mostly too low. That missed our marks, but beat predicting no change between like cases. HSE06's isotropic hyperfine couplings were a median of 22% from 9 measured ones. That missed our marks, but beat predicting no change between like cases. A 4×4 k-mesh moved r²SCAN's formation energies of seven defects by up to 0.03 eV (about 1%) in a stack on Si that is 12 Å wide, and a Si vacancy's by 0.18 eV (about 5%) in one of 11 Å. The search for forms had one round unless the method says two, and it can miss a lower one, above all in a glass. After one round, a harder search put some charge over 0.1 eV lower in r²SCAN in 18 of 70 random defects, by 0.55 eV on average (19% of those formation energies) and up to 1.3. After two, a third round did so in 8 of 50 others, by 0.47 eV on average (23% of those formation energies) and up to 1.0. A state with fewer than two unpaired electrons had our DFT code's light search for lower electronic states, and its standard one lowered none of 180 such states. In 139 defects, VASP's r²SCAN levels on the same structures differed by 0.02 eV on average (0.8% of the first layer's HSE06 gap).", "notes": ["None of the other charges that were tried gave HSE06 a deep level in that range. This cell can't show a shallow level."], "conventions": "Edges, levels and orbitals count from each functional's own valence edge of amorphous InGaZn₄O₇, where that layer comes nearest to the defect. A formation energy has the Fermi level there, and exchanges atoms with α-Ga and fcc Al. A solid element has its r²SCAN structure, a dense k-mesh, and no spin unless it's Cr, Mn, Fe, Co or Ni. A hybrid's energy for a metal is a doubtful zero, as the program often warned there of an unstable state, and its search lowered Co and Ni by 0.1 to 0.3 eV an atom. Atoms keep their numbers in the clean stack. The near atoms' places count from the defect's centre, with z across the layers. Each is at its periodic image nearest that, so a bond may cross the cell's edge. An IAO charge is an atom's charge in our DFT code's intrinsic atomic orbitals.", "the_site_in_the_clean_stack_in_HSE06": {"atoms": [{"atom": "Al175", "bonds_angstrom": ["O 1.712", "O 1.768", "O 1.773", "O 1.773"], "bond_angles_degrees": [99.4, 104.6, 105.5, 110.0, 111.0, 126.0], "iao_charge": 1.27}]}, "band_edges_eV": {"HSE06": {"amorphous InGaZn₄O₇": {"valence": 0.0, "conduction": 2.47}, "amorphous Al₂O₃": {"valence": -0.1, "conduction": 5.34}}, "HISS": {"amorphous InGaZn₄O₇": {"valence": 0.0, "conduction": 3.4}, "amorphous Al₂O₃": {"valence": -0.2, "conduction": 6.31}}, "TASK": {"amorphous InGaZn₄O₇": {"valence": 0.0, "conduction": 2.25}, "amorphous Al₂O₃": {"valence": -0.29, "conduction": 5.83}}, "r²SCAN": {"amorphous InGaZn₄O₇": {"valence": 0.0, "conduction": 1.32}, "amorphous Al₂O₃": {"valence": -0.14, "conduction": 4.23}}}, "lowest held charges as the Fermi level rises through the gap of amorphous InGaZn₄O₇": {"HSE06": ["0"], "HISS": ["0"], "TASK": ["0"], "r²SCAN": ["0"]}, "charge_states": [{"charge": "0", "formation_energy_eV": {"HSE06": 3.01, "HISS": 3.15, "r²SCAN": 3.08}, "in_HSE06": {"net_spin_moment_mu_B": 0, "atoms": [{"atom": "Ga274", "bonds_angstrom": {"O242": 1.776, "O68": 1.833, "O212": 1.848, "O130": 1.851}, "bond_angles_degrees": [98.2, 104.1, 105.0, 110.6, 111.0, 127.5], "iao_charge": 1.09}], "new_bonds_angstrom": {"O68–Ga274": 1.83, "O130–Ga274": 1.85, "O212–Ga274": 1.85, "O242–Ga274": 1.78}, "largest_move_of_a_host_atom_angstrom": {"within 5 Å": 0.08, "beyond": 0.04}, "included_correction_for_periodic_images_eV": 0.0, "near_atoms_angstrom": {"Ga274": [0.0, 0.0, 0.0], "O242": [-0.63, 1.45, -0.81], "O68": [1.47, -0.99, -0.47], "O212": [0.33, 0.56, 1.73], "O130": [-1.53, -1.04, -0.08], "O214": [0.33, -0.2, -2.76], "Zn58": [-0.06, 3.08, 0.01], "Zn29": [-3.11, 0.01, 0.16], "Ga7": [-0.58, -0.37, 3.06], "Al191": [1.45, -1.8, -2.17], "O113": [1.88, 2.54, 0.14], "Ga1": [3.06, -0.86, 0.48], "Al187": [-1.53, -2.78, -0.56], "O126": [-0.36, -2.5, -2.06], "Al170": [-2.01, 1.94, -1.8], "Al145": [-1.28, -1.02, -2.96], "In19": [2.09, 1.86, 2.25]}}, "change of HSE06's formation energy in a cell of twice the area, eV": 0.0, "higher_forms_without_the_electronic_search": {"r²SCAN": [{"eV_higher": 0.23, "net_spin_moment_mu_B": 0, "new_bonds_angstrom": {"In20–O113": 2.05, "Zn29–O212": 2.05, "O68–Ga274": 1.85, "O130–Al145": 1.95, "O130–Ga274": 1.94, "O135–Al169": 1.83, "Al152–O242": 1.81, "Al170–O198": 1.83, "O212–Ga274": 1.94, "O214–Ga274": 2.03, "O242–Ga274": 1.82}, "broken_bonds_angstrom": {"In19–O212": 3.81, "In20–O120": 3.01, "Zn44–O69": 2.57, "Zn58–O113": 3.17, "O126–Al145": 2.36, "Al169–O198": 3.06, "Al170–O242": 3.52, "Al191–O214": 2.76}}]}}], "to_add_to_HSE06's_formation_energies_eV": {"with Al from amorphous Al₂O₃ that is in equilibrium with the element O": -7.49}, "charges_tried_and_not_held": {"HSE06": {"−1": "an electron lay in the stack's own empty states, wholly or in part"}, "r²SCAN": {"−1": "an electron lay in the stack's own empty states, wholly or in part"}}, "agreement_of_the_functionals": {"formation_energies_of_one_sign": "1 of 1"}, "run_times": ["r²SCAN relaxation in our DFT code, 10 runs (273 atoms): 41 to 816 s each on 16 vCPUs (AMD EPYC, Intel Xeon).", "search of the defect's forms with the learned potential PET-MAD, 2 runs (273 atoms): 305 to 346 s each on 16 vCPUs (AMD EPYC).", "r²SCAN single point with a search for lower states in our DFT code, 2 runs (273 atoms): 156 to 308 s each on 16 vCPUs (AMD EPYC, Intel Xeon Platinum 8488C).", "r²SCAN rough single points on the proposed forms in our DFT code, 2 runs (273 atoms): 100 to 166 s each on 16 vCPUs (AMD EPYC).", "relaxations with a learned potential, and not DFT, 2 runs (273 atoms): 9 s each on one shared H100.", "HSE06 relaxation in our DFT code, 2 runs (273 atoms): 361 to 400 s each on 16 vCPUs (AMD EPYC).", "HSE06 single point with a search for lower states in our DFT code, 2 runs (273 atoms): 607 to 1,085 s each on 32 vCPUs (AMD EPYC).", "HSE06 relaxation in our DFT code (273 atoms): 503 s on 32 vCPUs (AMD EPYC).", "HISS single point with a search for lower states in our DFT code, 2 runs (273 atoms): 625 to 687 s each on 32 vCPUs (AMD EPYC).", "TASK single point with a search for lower states in our DFT code, 2 runs (273 atoms): 135 to 204 s each on 16 vCPUs (AMD EPYC, Intel Xeon).", "HSE06 relaxation in our DFT code (546 atoms): 30 s on one H200.", "HSE06 relaxation in our DFT code (546 atoms): 36 s on one H100."]}